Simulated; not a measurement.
{"formula": "Cs2AgF8", "space_group": "C2/m", "property": "relaxed structure and formation energy", "method": {"name": "r²SCAN", "program": "dft", "known_error": "On oxides and halides in our tests, it missed measured formation enthalpies by 0.07 eV per atom and volumes by 1% on average. Its competing phases and elements may have used any of our builds. Put on one zero, their energies agreed within 0.13 meV per atom in nine of ten, but about one magnetic run in fifty ended in another state."}, "notes": ["DFT took every step of the relaxation. No distortion of lower symmetry was looked for, except any that an order of spins or orbitals brings, so the crystal may be unstable against one.", "The hull is built from a list of measured and predicted phases of these elements, in the same method. Most of those were relaxed by a learned potential and then loosely by DFT, which in a few left the potential's cell as it was.", "In our tests the cohesive energies of 22 transition metals missed by 0.4 eV per atom on average, and a compound carries its elements' errors in proportion.", "A label such as F1 counts that element's sites, in the structure's order.", "The formation energy is relative to bcc Cs, fcc Ag and F₂ molecules.", "Where the moments lie on non-metals, the gap in r²SCAN can be far narrower than a hybrid functional's.", "r²SCAN can choose the wrong magnetic order, or give one to a crystal that really has none."], "caution": "Some of these results are doubtful; see the notes after them.", "structure": {"cell": {"a": 10.777, "b": 7.439, "c": 5.625, "beta": 105.82}, "sites": [["Cs", "4i", 0.3195, 0, 0.7804], ["Ag", "2a", 0, 0, 0], ["F", "4i", 0.1699, 0, 0.2187], ["F", "4i", 0.4264, 0, 0.356], ["F", "8j", 0.0525, 0.1852, 0.8137]], "relaxed_in": "r²SCAN", "before_relaxation": {"source": "a calculated one from the Alexandria database", "space_group": "C2/m", "cell": {"a": 11.051, "b": 7.517, "c": 5.736, "beta": 105.83}, "sites": [["Cs", "4i", 0.3156, 0, 0.7793], ["Ag", "2a", 0, 0, 0], ["F", "4i", 0.1687, 0, 0.2293], ["F", "4i", 0.4271, 0, 0.3596], ["F", "8j", 0.0574, 0.1895, 0.8198]]}}, "values": {"formation_energy_eV_per_atom": -1.633, "energy_above_hull_meV_per_atom": 47, "cohesive_energy_eV_per_atom": 2.66, "band_gap_eV": 0.71, "gap_is_direct": false, "least_direct_gap_eV": 0.73, "density_g_per_cm3": 4.02, "volume_Å3_per_atom": 19.72, "magnetic_order": "ferromagnetic", "kind_of_order_is_decided_in_this_method": false, "net_moment_μB_per_formula_unit": 1.0, "dimensions_of_bonding": 3, "is_polar": false, "nearest_neighbours_Å": {"Ag–F": 1.91, "F–F": 1.93, "Cs–F": 2.92}, "neighbours": {"Cs": "13 F at 2.92 to 3.72 Å", "Ag": "6 F at 1.91 Å [AgF₆ octahedron]", "F1": "1 Ag at 1.91 Å and 4 Cs (1 at 3.13, 1 at 3.29 and 2 at 3.72 Å)", "F2": "1 F at 1.93 Å and 3 Cs (1 at 2.92, 1 at 3.04 and 1 at 3.13 Å)", "F3": "1 Ag at 1.91 Å and 3 Cs (1 at 3.24, 1 at 3.30 and 1 at 3.40 Å)"}, "shortest_distances_of_other_pairs_Å": {"Cs–Ag": 3.96}, "lowest_mixture_of_other_formulas": [{"formula": "CsAgF6", "space_group": "R-3", "share_of_atoms": 0.485, "formation_energy_eV_per_atom": -1.531, "structure_is_from": "our own calculations"}, {"formula": "Cs2AgF6", "space_group": "C2/m", "share_of_atoms": 0.273, "formation_energy_eV_per_atom": -2.033, "structure_is_from": "our own calculations"}, {"formula": "CsF3", "space_group": "R-3m", "share_of_atoms": 0.242, "formation_energy_eV_per_atom": -1.58, "structure_is_from": "our own calculations"}], "energy_above_that_mixture_meV_per_atom": 47, "lower_form_from_a_second_start": {"space_group": "C2/m", "cell": {"a": 11.874, "b": 6.402, "c": 6.409, "beta": 122.45}, "sites": [["Cs", "4i", 0.25, 0, 0.7508], ["Ag", "2a", 0, 0, 0], ["F", "4i", 0.2076, 0, 0.2145], ["F", "4i", 0.428, 0, 0.4293], ["F", "8j", 0.0037, 0.2119, 0.7921]]}}, "notes_on_the_results": {"notes": ["Another state ties with parallel spins, which are shown by convention.", "A second start reached a lower form with another magnetic state, so the kind of order isn't decided.", "The lowest orders that were compared lie within 1 meV per magnetic atom of each other, so in this method the crystal would order only below about 10 K, if at all, unless other pairs of spins couple more strongly.", "Started from a learned potential's guess instead, DFT relaxes the crystal into another form, with space group I4/mmm and 18.69 Å³ per atom, which is 35 meV per atom lower. That form is antiferromagnetic, with moments of up to 0.37 μB within atomic spheres.", "That form is given in the lower symmetry that it has within 0.03 Å.", "Neighbours in that form: Cs has 12 F at 3.20 to 3.43 Å [4 more F at 3.66 to 3.68 Å]. Ag has 6 F (4 at 1.92 and 2 at 2.08 Å) [AgF₆ octahedron]. F1 has 1 Ag at 2.08 Å and 4 Cs (1 at 3.20, 2 at 3.23 and 1 at 3.27 Å). F2 has 1 F at 1.44 Å. F3 has 1 Ag at 1.92 Å and 4 Cs at 3.36 to 3.43 Å.", "The other values and the later notes are of the crystal, and not of that form.", "Another structure of this formula, one from Alexandria in space group C2/m too but with its atoms arranged differently, lies 35 meV per atom below the crystal. That structure has a formation energy of −1.668 eV per atom and 18.6 Å³ per atom, and is listed with 11 atoms in its primitive cell. On its own mesh of k-points, that structure's gap is 1.0 eV in r²SCAN (a full calculation may find another magnetic order, and a gap that differs by about 1 eV).", "The magnetic order is undecided, since the lowest states are too close to rank with confidence.", "The gap depends on the order: in r²SCAN and on the same k-points, another state, with opposed spins and no net moment, has a gap that is 0.13 eV wider.", "The band gap is indirect, from the zone-boundary point k = (1, 0, −0.5) to a point near k = (0.72, 0, −0.15). Both edges of the gap belong to the minority spin. The least direct gap within one spin lies at the zone-boundary point k = (1, 0, −0.5). Here k is in the reciprocal axes of the conventional cell."]}, "run_times": {"relaxation_and_ground_state": ["The learned potential PET-MAD, first guess at the structure, which DFT may not use (11 atoms): 16 s on 4 vCPUs (AMD EPYC).", "r²SCAN single point, 12 runs (11 atoms): from 7 s (60 k-points, light settings) to 17 s (36 k-points, spin-polarised) on 4 vCPUs (Intel Xeon), summing to 2.6 min.", "r²SCAN single point, 22 runs (spin-polarised): from 5 s (11 atoms, 175 k-points) to 70 s (22 atoms, 126 k-points) on 16 vCPUs, summing to 5.6 min.", "r²SCAN relaxation, 6 runs (spin-polarised): from 9 s (11 atoms, 36 k-points, 4 steps) to 43 s (22 atoms, 108 k-points, 16 steps) on 16 vCPUs, summing to 2.0 min.", "r²SCAN single point (11 atoms, 60 k-points, spin-polarised, light settings): 35 s on 4 vCPUs (Intel Xeon).", "r²SCAN single point, 5 runs (22 atoms, spin-polarised, light settings): from 13 s to 2.9 min (both of those: 32 k-points) on 16 vCPUs, summing to 4.2 min.", "r²SCAN single point with band energies, 3 runs (11 atoms, 252 k-points, spin-polarised): from 17 s (bands at 15 k-points) to 27 s (bands at 175 k-points) on 16 vCPUs (Intel Xeon), summing to 68 s.", "Together these used 3.7 vCPU-hours."]}}